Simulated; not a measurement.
{"material": "amorphous InGaZnO₄", "defect": "Al in place of In", "method": "These results are calculated by density functional theory, in the hybrid HSE06 unless a key names another functional. The film is modelled by 6 periodic cells, with no surface, which were chosen from 8 for a low energy and a wide gap. First the learned potential PET-MAD-S 1.6 quenched them from the melt at about 60 K/ps, with springs to keep hot anions from pairing. r²SCAN then aged each by keeping whichever of over 100 local disturbances lowered it, and r²SCAN+rVV10 relaxed it to zero stress. Plain r²SCAN then relaxed its atoms once more. Each site is a random In atom of a cell. The film only relaxes about the defect, and isn't melted or annealed with it, so an impurity that was there during growth may be bonded otherwise. Our plane-wave PAW DFT code relaxed each charge at fixed volume and spin, first in r²SCAN (500 eV) from distorted starts and from the neighbouring charges' structures, and then in HSE06 (450 eV) from the best of those, at the k-point (¼, ¼, ¼), with Γ too for the band edges. Spin–orbit coupling and zero-point motion are left out. Charged cells have Kumagai and Oba's correction, and vertical levels that of Gake et al., both in our own code, with the film's dielectric constants from perturbation theory in r²SCAN, at Γ in one to three of its cells.", "known_error": "In our tests, mostly on vacancies, H and main-group guests in oxides and nitrides, a site's thermodynamic level in HSE06 moved by 0.05 eV in VASP at the same structures (root mean square), by 0.2 in a cell four times as large, and by 0.2 with 60% more starts, which moved a mean of six sites by 0.1. Most hardly moved, and a few by 1 eV or more. Those starts moved HSE06's vertical levels by 0.4 eV, and formation energies in both HSE06 and r²SCAN by 0.2, apart from two sites in Si₃N₄. Where we compared them, HSE06's gaps of such cells lay from about 1.5 eV under measured ones (SiO₂ and AlN) to about 1 over (Nb₂O₅), so whether a level near an edge is in a real film's gap isn't settled.", "check_against_measurements": "In HSE06, eleven vertical levels in amorphous oxides were 0.9 eV from measured absorption, photoemission and detrapping energies (root mean square), which misses our bar of 0.6, though an absorption also has the attraction that these leave out. The error in a change was 1.2 eV, against 2.1 for predicting none. HSE06's thermodynamic levels in two silicate glasses failed against redox potentials in melts: under 80% of pairs were in order, and changes were worse than predicting none. A melt compensates each charge and these cells don't, and the errors follow the defect's charge, by about 1 eV for each unit.", "definitions": "A level is the Fermi level at which two relaxed charges are equal in energy, whatever barrier lies between them. A vertical level keeps the atoms of its first charge, and has no attraction between electron and hole. Each method's edges are its own highest filled and lowest empty levels of the same cell with nothing added. They can be tail states, and they and the film's own traps can lie on the miscoordinated atoms that a fast quench leaves. U is the level at which a charge gains an electron less that at which it loses one. It is given only at sites where every carrier is on or beside the defect, and the spin on the Al changes in both steps with no bond between anions made or broken, so its mean needn't be the difference of the mean levels. A carrier counts as spread if under about half of it lies in a sphere of 15 atoms' volume. So small a cell can't hold a shallow, hydrogen-like state. A state with no unpaired electron is spin-restricted. Each method has its own state of each charge, which is the lowest that it found, except that one with a spread carrier has to be 0.7 eV lower to count, and one with a carrier trapped elsewhere 0.5 eV. Charges that weren't tried can be lower, as the film itself can trap further carriers. A bond is any contact within 0.45 Å of the covalent radii's sum that no third atom bridges at over 80°. Formation energies have the Fermi level at the method's own valence edge, and exchange atoms with fcc Al and tetragonal In. They leave out what the glass itself gained, where undoing the defect shows a gain. If the Al held all the change, its formal valence would be the charge plus 3. An atom's spin or share is that in its Voronoi cell.", "charges_tried": ["+1", "0", "−1"], "site": "5 of 6", "place_angstrom": [4.74, 8.88, 8.29], "bonds_of_the_In_that_was_there_in_r2scan": "O at 2.06, O at 2.07, O at 2.12, O at 2.20, O at 2.27 Å", "the_host_cells_atoms_by_number_of_bonds_in_r2scan": {"Ga": {"4": 8, "5": 6, "6": 1}, "In": {"5": 9, "6": 6}, "O": {"3": 26, "4": 33, "5": 1}, "Zn": {"4": 9, "5": 6}}, "structure_before_relaxing_made_from_the_r2scan_host": {"lattice_angstrom": [[10.6, -0.059, 0.395], [-0.066, 11.175, 0.141], [0.393, 0.138, 10.858]], "positions_angstrom": {"Ga1": [1.38, 1.58, 4.5], "Ga2": [7.53, 7.0, 7.79], "Ga3": [9.62, 3.79, 11.62], "Ga4": [6.83, 8.03, 1.94], "Ga5": [9.24, 5.79, 5.77], "Ga6": [1.79, 3.6, 10.09], "Ga7": [7.7, 9.01, 9.91], "Ga8": [8.9, 9.95, 2.84], "Ga9": [10.63, 9.94, 10.48], "Ga10": [6.16, 10.02, 4.34], "Ga11": [10.18, 0.3, 7.82], "Ga12": [4.55, 5.73, 8.02], "Ga13": [0.6, 0.94, 1.08], "Ga14": [3.79, 7.86, 2.95], "Ga15": [2.96, 10.73, 3.1], "In16": [4.04, 1.18, 6.01], "In17": [5.61, 6.95, 5.17], "In18": [6.97, 5.19, 2.85], "In19": [2.23, 6.42, 6.03], "In20": [8.05, 1.34, 9.71], "In21": [6.56, 4.03, 5.97], "In22": [4.73, 2.64, 8.94], "In23": [10.04, 5.07, 8.82], "In24": [2.7, 0.05, 8.93], "In25": [8.59, 1.82, 3.44], "In26": [10.65, 8.45, 7.77], "In27": [0.81, 7.82, 3.64], "In28": [9.82, 7.12, 0.9], "In29": [0.23, 4.5, 3.02], "O30": [0.6, 2.84, 11.37], "O31": [8.21, 6.08, 9.19], "O32": [2.21, 4.14, 2.46], "O33": [0.51, 6.43, 2.05], "O34": [2.48, 11.25, 4.87], "O35": [0.88, 3.6, 8.49], "O36": [1.32, 8.24, 10.39], "O37": [10.33, 5.34, 10.89], "O38": [8.12, 6.76, 2.06], "O39": [5.58, 7.15, 3.04], "O40": [2.74, 2.77, 5.14], "O41": [0.54, 1.57, 6.31], "O42": [2.83, 6.67, 3.99], "O43": [5.39, 4.55, 9.18], "O44": [3.86, 10.44, 7.25], "O45": [8.47, 1.33, 7.61], "O46": [1.84, 1.09, 2.49], "O47": [6.68, 8.7, 5.5], "O48": [3.15, 2.37, 10.46], "O49": [8.86, 3.96, 2.55], "O50": [7.97, 11.05, 4.67], "O51": [1.2, -0.35, -0.07], "O52": [6.78, 8.56, 8.34], "O53": [3.13, 1.77, 7.86], "O54": [9.65, 8.81, 4.06], "O55": [5.58, 0.54, 4.77], "O56": [8.51, 3.34, 10.25], "O57": [6.19, 5.92, 7.02], "O58": [2.16, 9.14, 2.52], "O59": [5.65, 2.38, 6.96], "O60": [4.06, 10.01, 10.06], "O61": [4.07, 7.58, 6.56], "O62": [4.29, 9.35, 4.07], "O63": [10.51, 2.56, 4.36], "O64": [3.48, 7.29, 1.2], "O65": [7.12, 10.67, 10.28], "O66": [7.86, 2.65, 5.19], "O67": [10.95, 5.73, 5.14], "O68": [5.98, 4.92, 0.96], "O69": [9.68, 0.44, 2.34], "O70": [9.35, 9.18, 1.2], "O71": [4.34, 11.2, 1.99], "O72": [1.4, 8.38, 5.66], "O73": [4.21, 7.08, 9.25], "O74": [0.95, 6.62, 7.83], "O75": [9.0, 7.33, 6.73], "O76": [7.11, 1.85, 1.99], "O77": [5.32, 4.84, 4.45], "O78": [6.61, 8.07, 11.09], "O79": [1.01, 10.21, 8.31], "O80": [9.51, 10.02, 7.08], "O81": [9.87, 11.61, 9.85], "O82": [7.02, 9.69, 2.68], "O83": [9.47, 8.56, 9.65], "O84": [2.6, 5.19, 10.42], "O85": [4.55, 2.83, 2.53], "O86": [6.02, 1.85, 10.33], "O87": [9.13, 4.42, 7.02], "O88": [7.72, 5.6, 4.8], "O89": [3.25, 4.88, 7.04], "Zn90": [2.38, 8.95, 0.52], "Zn91": [7.26, 0.97, 6.08], "Zn92": [7.14, 4.77, 10.0], "Zn93": [3.66, 4.05, 3.83], "Zn94": [3.07, 9.4, 5.75], "Zn95": [8.57, 9.28, 5.63], "Zn96": [1.99, 3.18, 6.99], "Zn97": [5.28, 6.62, 10.97], "Zn98": [5.12, -0.26, 0.12], "Zn99": [5.55, 1.21, 2.92], "Zn100": [2.28, 5.76, 1.36], "Zn101": [5.82, 2.95, 1.01], "Zn102": [2.97, 2.49, 1.53], "Zn103": [9.54, 2.65, 6.36], "Zn104": [2.14, 6.77, 9.43], "Al105": [4.74, 8.88, 8.29]}}, "gap_in_hse06_ev": 2.5, "gap_in_r2scan_ev": 1.34, "levels": [{"charges": "+1/0", "above_valence_edge_in_hse06_ev": 0.59, "below_conduction_edge_in_hse06_ev": 1.91, "above_valence_edge_in_r2scan_ev": -0.05, "notes_on_hse06": ["Here a carrier lies mainly on the film's atoms beyond the defect's first neighbours at charge +1, in a trap that the film has anyway or that the defect made."]}, {"charges": "0/−1", "above_valence_edge_in_hse06_ev": null, "below_conduction_edge_in_hse06_ev": null, "notes_on_hse06": ["Here there is no value, as a carrier is spread over the cell at charge −1."]}], "states_in_hse06": [{"charge": "+1", "unpaired_electrons": 1, "carriers": "some trapped elsewhere in the film", "lowest_of_the_charges_tried_at_fermi_levels": "below 0.59 eV", "formation_energy_in_r2scan_ev": -3.1, "correction_included_in_hse06_ev": -0.01, "bonds_of_the_added_Al": "O at 1.84, O at 1.89, O at 1.89, O at 1.96, O at 2.01 Å", "atoms_with_most_spin": [{"atom": "O50", "spin": 0.86, "from_the_added_atom_angstrom": 5.4, "bonds": "Zn at 2.06, Zn at 2.17, In at 2.44 Å"}], "other_minima": [{"uncorrected_energy_over_this_in_hse06_ev": 0.22, "unpaired_electrons": 1}], "unpaired_electrons_tried_in_either_method": [1], "starts": {"HSE06": 4, "r²SCAN": 14}, "largest_force_ev_per_angstrom": 0.022, "relaxed_positions_of_atoms_that_moved_over_0.15_angstrom": {"Ga2": [7.36, 7.03, 7.72], "Ga7": [7.57, 9.01, 9.81], "Ga10": [5.94, 9.81, 4.36], "In17": [5.28, 6.87, 5.16], "In24": [2.74, -0.1, 8.86], "In25": [8.67, 1.96, 3.43], "O42": [3.21, 6.58, 4.25], "O44": [3.99, 10.25, 7.34], "O47": [6.59, 8.54, 5.47], "O50": [8.08, 11.14, 4.89], "O52": [6.45, 8.52, 8.35], "O55": [5.71, 0.4, 4.76], "O60": [4.08, 9.8, 9.92], "O61": [4.0, 7.66, 6.78], "O62": [4.16, 9.28, 4.11], "O71": [4.35, 11.0, 1.98], "O83": [9.36, 8.64, 9.56], "O88": [7.81, 5.48, 4.78], "Zn91": [7.24, 1.05, 6.23], "Zn95": [8.45, 9.14, 5.65], "Zn99": [5.59, 1.06, 2.84], "Al105": [4.62, 8.75, 8.29]}}, {"charge": "0", "unpaired_electrons": 0, "lowest_of_the_charges_tried_at_fermi_levels": "above 0.59 eV", "formation_energy_in_r2scan_ev": -3.16, "bonds_of_the_added_Al": "O at 1.79, O at 1.79, O at 1.80, O at 1.84 Å", "other_minima": [{"uncorrected_energy_over_this_in_hse06_ev": 0.17, "unpaired_electrons": 0}], "unpaired_electrons_tried_in_either_method": [0], "starts": {"HSE06": 3, "r²SCAN": 7}, "largest_force_ev_per_angstrom": 0.046, "relaxed_positions_of_atoms_that_moved_over_0.15_angstrom": {"Ga12": [4.51, 5.95, 7.85], "In22": [4.68, 2.87, 8.96], "In24": [2.76, -0.09, 8.89], "O43": [5.27, 4.88, 9.28], "O44": [3.99, 10.08, 7.47], "O48": [3.18, 2.56, 10.46], "O52": [6.51, 8.6, 8.41], "O59": [5.57, 2.56, 7.02], "O61": [4.09, 7.29, 6.37], "O73": [4.1, 7.36, 9.06], "O80": [9.61, 10.08, 6.92], "O83": [9.38, 8.68, 9.5], "O84": [2.53, 5.34, 10.43], "Zn91": [7.37, 0.86, 6.0], "Zn94": [3.27, 9.19, 5.88], "Zn97": [5.18, 6.55, 10.84], "Al105": [4.76, 8.98, 8.65]}}, {"charge": "−1", "unpaired_electrons": 1, "carriers": "some spread over the cell", "bonds_of_the_added_Al": "O at 1.79, O at 1.79, O at 1.81, O at 1.84 Å", "atoms_with_most_spin": [{"atom": "In22", "spin": 0.03, "from_the_added_atom_angstrom": 5.1, "bonds": "O at 2.08, O at 2.12, O at 2.16, O at 2.16, O at 2.19 Å"}], "unpaired_electrons_tried_in_either_method": [1], "starts": {"HSE06": 2, "r²SCAN": 11}, "largest_force_ev_per_angstrom": 0.058, "relaxed_positions_of_atoms_that_moved_over_0.15_angstrom": {"Ga12": [4.51, 5.96, 7.86], "In17": [5.74, 6.88, 5.11], "In22": [4.68, 2.88, 8.96], "O43": [5.28, 4.89, 9.29], "O44": [3.99, 10.08, 7.47], "O48": [3.18, 2.55, 10.47], "O52": [6.51, 8.61, 8.41], "O59": [5.58, 2.54, 7.02], "O61": [4.09, 7.29, 6.36], "O73": [4.1, 7.37, 9.06], "O80": [9.63, 10.08, 6.91], "O83": [9.38, 8.69, 9.49], "O84": [2.53, 5.34, 10.43], "Zn94": [3.27, 9.19, 5.88], "Zn97": [5.19, 6.52, 10.85], "Al105": [4.76, 8.99, 8.66]}}]}